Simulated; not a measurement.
{"formula": "CaBi2", "space_group": "Cmcm", "property": "sound speeds, the Debye temperature, and rough estimates of the thermal conductivity", "method": {"name": "Christoffel's equation for sound, starting from the crystal as relaxed in OFR2", "program": "VASP 6.6.1", "in_general": "The elastic constants, from strained cells in the ground state's own method, give the speeds and the Debye temperature. Cahill's model gives the conductivity of a glass, and Slack's formula a rough one for the crystal, with no scattering calculated and the anharmonicity guessed from Poisson's ratio. In our test on 51 measured crystals, with r²SCAN's elastic constants, Slack's was typically off by a factor of 2.6, either way. The ground state's own program gives the stresses. Our own scripts fit the elastic constants to them, and apply the published formulas."}, "structure": {"cell": {"a": 4.74, "b": 17.11, "c": 4.458}, "sites": [["Ca", "4c", 0, 0.1006, 0.25], ["Bi", "4c", 0, 0.4355, 0.25], ["Bi", "4c", 0, 0.742, 0.25]], "relaxed_in": "OFR2", "starting_structure": "a measured one from the Crystallography Open Database"}, "values": {"longitudinal_sound_speed_of_a_polycrystal_in_km/s": null, "shear_sound_speed_of_a_polycrystal_in_km/s": null, "Debye_mean_of_the_sound_speeds_in_km/s": null, "highest_sound_speed_in_any_direction_in_km/s": null, "lowest_sound_speed_in_any_direction_in_km/s": null, "acoustic_impedance_of_a_polycrystal_in_MRayl": null, "Debye_temperature_from_the_elastic_constants_in_K": null, "least_lattice_thermal_conductivity_at_300_K_by_Cahill's_model_in_W/(m_K)": null, "lattice_thermal_conductivity_at_300_K_by_Slack's_formula_in_W/(m_K)": null}, "notes_on_the_results": {"notes": ["Sound, from the elastic constants by VASP's OFR2: not settled, since a strained cell's calculation failed."]}, "run_times": {"this_calculation": ["The learned potential PET-OMat, finite-difference Hessian to precondition DFT's relaxation, 5 runs (6 atoms): 7 to 8 s each on 4 vCPUs (AMD EPYC), summing to 38 s.", "VASP, OFR2 relaxation in a fixed cell for the elastic constants, 4 runs (6 atoms, 2,940 k-points): from 3.0 h (3 steps) to 9.7 h (4 steps) on 32 vCPUs (AMD EPYC), summing to 23 h.", "VASP, OFR2 relaxation in a fixed cell for the elastic constants, unfinished (6 atoms, 2,940 k-points): 10 h on 32 vCPUs (AMD EPYC).", "Together these used 1072 vCPU-hours."]}}